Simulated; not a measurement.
{"formula": "MgSb2Te4", "space_group": "C2/m", "property": "Mössbauer parameters", "of": {"nucleus": "121Sb"}, "method": {"name": "r²SCAN+rVV10", "program": "dft", "known_error": "In our tests its isomer shifts missed 16 measured ones by 0.5 mm/s on average, and its quadrupole couplings missed 83 measured ones of various elements, three of them Sb's, by 10% in the median."}, "notes": ["The parameters are for atoms at rest. Velocities are for the γ ray of 37.13 keV. The coupling is eQVzz, for the ground level's tabulated quadrupole moment Q of −543 mb (Stone, IAEA, INDC(NDS)-0833, 2021).", "The isomer shift is against InSb, from the density at the nucleus by a straight line that is fitted to the measured shifts of 16 sites. In our tests that line put InSb itself at +0.47 mm/s, and not at zero. How well it ranks similar crystals hasn't been tested.", "Spin–orbit coupling is left out, which can move the gradients at and beside Sb and Te. In our tests it moved some heavy elements' by next to nothing, and Bi's in Bi₂Se₃ by over half.", "The remaining notes are on the crystal's structure and ground state.", "Without spin–orbit coupling, a narrow gap in r²SCAN+rVV10 of a compound of Sb, Te, Hg or Tl can be too wide as well as too narrow.", "With spin–orbit coupling a gap in r²SCAN+rVV10 is usually too narrow, so it needn't be nearer the real one than the gap without."], "caution": "The crystal's structure or ground state is in some doubt; see the notes after the results.", "values": {"sites": {"Sb": {"isomer_shift_mm_per_s": -6.81, "quadrupole_coupling_mm_per_s": -1.34, "Vzz_1e21_V_per_m2": 3.07, "asymmetry": 0.6, "Vzz_axis": "at 58° to its shortest bond (to Te)"}}}, "structure": {"cell": {"a": 15.668, "b": 4.266, "c": 7.464, "beta": 116.71}, "sites": [["Mg", "2a", 0, 0, 0], ["Sb", "4i", 0.2587, 0, 0.2743], ["Te", "4i", 0.1182, 0, 0.4542], ["Te", "4i", 0.3806, 0, 0.0387]], "relaxed_in": "r²SCAN+rVV10", "starting_structure": "a calculated one from the Alexandria database"}, "ground_state": {"method": "r²SCAN+rVV10", "program": "dft", "energy_above_hull_meV_per_atom": 52, "magnetic_order": "none"}, "notes_on_the_results": {"notes": ["By Löwdin's projections, Sb's valence shell holds 1.95 s and 2.69 p electrons, of which the p orbital along the axis of Vzz holds 0.88 electrons, and the two across it 0.90 each on average. These counts move charge from anions to cations, so they compare only between sites with like neighbours, and to about 0.03 electron. In our tests an imbalance of under 0.2 electron followed the gradient poorly. In a few test crystals an s electron was worth about −19 mm/s of shift, and a p electron +1.", "The remaining notes are on the crystal's structure and ground state.", "Another structure of this formula, one from Alexandria in space group R-3m, lies 38 meV per atom below the crystal."]}, "run_times": {"this_property": ["r²SCAN+rVV10 single point with electric field gradients (7 atoms, 200 k-points): 20 s on 4 vCPUs (AMD EPYC).", "r²SCAN+rVV10 single point (7 atoms, 200 k-points): 28 s on 4 vCPUs (AMD EPYC).", "Together these used 3.2 vCPU-minutes."]}}